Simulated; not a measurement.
{"formula": "Sr2TeO5", "space_group": "Cmcm", "property": "refractive index and optical absorption", "method": {"name": "r²SCAN by independent particles, moved to HSE06's gap, without excitons, local fields, phonons or spin–orbit coupling", "program": "dft", "known_error": "In our tests on 54 crystals with direct gaps over 1.2 eV, it missed the refractive index measured below the gap by 3% on average, while Abbe numbers were about a quarter too high, and absorption near the edge was often only half the measured."}, "notes": ["If p, d or f levels of Te form a band edge, spin–orbit coupling mixes them, which can brighten a weak or forbidden transition, though not one that parity forbids, and can shrink the spread between polarisations.", "The onsets share the error of HSE06's gap. In our tests on 150 semiconductors to which it gave 1 to 4 eV, HSE06 missed the measured gap by 0.3 eV on average, and was up to about 1 eV too narrow in ionic ones.", "The remaining notes are on the crystal's structure and ground state.", "The gap in r²SCAN is typically 20 to 30% too narrow, by our tests."], "structure": {"cell": {"a": 4.074, "b": 12.224, "c": 10.902}, "sites": [["Sr", "8f", 0, 0.1398, 0.0753], ["Te", "4c", 0, 0.841, 0.25], ["O", "4c", 0, 0.3123, 0.25], ["O", "8f", 0, 0.0513, 0.627], ["O", "8f", 0, 0.2674, 0.6211]], "relaxed_in": "r²SCAN", "starting_structure": "a calculated one from the Alexandria database"}, "values": {"refractive_index_at_long_wavelengths": 1.76, "electronic_permittivity": 3.09, "refractive_index_at_589_nm": 1.79, "refractive_index_at_589_nm_by_polarisation": {"along a": 1.79, "along b": 1.78, "along c": 1.78}, "birefringence_at_long_wavelengths": 0.01, "birefringence_at_589_nm": 0.014, "abbe_number": 38, "onset_of_direct_absorption_at_1_per_μm_eV": 4.91, "onset_above_band_gap_eV": 0.96, "onset_of_direct_absorption_at_10_per_μm_eV": 5.17, "direct_absorption_at_589_nm_per_μm": 0, "efficiency_of_an_ideal_solar_cell_0.5_μm_thick_by_direct_absorption_percent": 0.0}, "ground_state": {"method": "r²SCAN", "program": "dft", "energy_above_hull_meV_per_atom": 120, "magnetic_order": "none"}, "notes_on_the_results": {"notes": ["Every transition is moved up by 1.11 eV, which makes the least direct gap 4.04 eV, as in HSE06. The band gap in HSE06 is 3.95 eV, and without phonons nothing is absorbed between the two.", "The transition across r²SCAN's least direct gap, at Γ, is forbidden or nearly so: its Kane energy 2|p|²/m is under 0.01 eV. The first transition at that point whose mean Kane energy is 1 eV or more lies 1.08 eV higher.", "Direct absorption that is under 1 per μm, but can still matter in a thick piece, begins at the least direct gap of 4.04 eV.", "Some polarisation reaches 1 per μm at 4.79 eV, and at 5.06 eV all of them do, a spread of 0.28 eV. By axis, it is first reached at 5.06 eV along a, 4.79 eV along b and 4.88 eV along c. In between, the strongest absorption falls back to 0.86 per μm, at 4.86 eV.", "Up to 11 eV, the mean ε₂, smoothed by 0.1 eV, has peaks of 1.8 at 5.6 eV, 4.3 at 9.4 eV and 4.6 at 10.4 eV."]}, "run_times": {"this_property": ["HSE06 single point with band energies (16 atoms, 48 k-points, bands at 1 k-point): 18 s on 16 vCPUs (AMD EPYC).", "r²SCAN single point with independent-particle optics (16 atoms, 80 k-points, 40-point k-mesh for the optics, 141 bands, k·p interpolation between the k-points): 64 s on 4 vCPUs (AMD EPYC).", "r²SCAN single point with independent-particle optics (16 atoms, 80 k-points, 1 k-point for the optics, 48 empty bands): 22 s on 4 vCPUs (AMD EPYC).", "Together these used 11 vCPU-minutes."]}}